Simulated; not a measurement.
{"formula": "BaSb(PO4)2", "space_group": "P-3", "property": "refractive index and optical absorption", "method": {"name": "r²SCAN by independent particles, moved to HSE06's gap, without excitons, local fields, phonons or spin–orbit coupling", "program": "dft", "known_error": "We have no test on magnets, and in our tests on 54 other crystals with direct gaps over 1.2 eV, it missed the refractive index measured below the gap by 3% on average."}, "notes": ["The onsets share the error of HSE06's gap. We have no test on such magnets, and in our tests on 44 magnetic insulators of 3d metals HSE06 missed the measured gap by 0.7 eV on average.", "The remaining notes are on the crystal's structure and ground state.", "r²SCAN can choose the wrong magnetic order, or give one to a crystal that really has none."], "caution": "Some of these results are doubtful; see the notes after them.", "structure": {"cell": {"a": 4.948, "c": 7.962}, "sites": [["Ba", "1a", 0, 0, 0], ["Sb", "1b", 0, 0, 0.5], ["P", "2d", "1/3", "2/3", 0.2667], ["O", "2d", "1/3", "2/3", 0.0766], ["O", "6g", 0.0561, 0.3541, 0.3301]], "relaxed_in": "r²SCAN", "starting_structure": "a calculated one from the Alexandria database"}, "values": {"refractive_index_at_long_wavelengths": 1.84, "electronic_permittivity": 3.38, "refractive_index_at_589_nm": 1.85, "refractive_index_at_589_nm_by_polarisation": {"across c": 1.83, "along c": 1.89}, "birefringence_at_long_wavelengths": 0.089, "birefringence_at_589_nm": 0.063, "abbe_number": null, "onset_of_direct_absorption_at_1_per_μm_eV": 1.42, "onset_above_band_gap_eV": 0.2, "onset_of_direct_absorption_at_10_per_μm_eV": 3.96, "direct_absorption_at_589_nm_per_μm": 0, "efficiency_of_an_ideal_solar_cell_0.5_μm_thick_by_direct_absorption_percent": 2.3}, "ground_state": {"method": "r²SCAN", "program": "dft", "energy_above_hull_meV_per_atom": 82, "magnetic_order": "antiferromagnetic", "kind_of_order_is_decided_in_this_method": false}, "notes_on_the_results": {"notes": ["Every transition is moved up by 0.75 eV, which makes the least direct gap 1.42 eV, as in HSE06. The band gap in HSE06 is 1.22 eV, and without phonons nothing is absorbed between the two.", "The transition across r²SCAN's least direct gap is weak: its Kane energy 2|p|²/m is 0.09 eV, as a mean over polarisations (0.00 across c and 0.26 along c). No transition at that point up to 3.0 eV higher has a mean Kane energy of 1 eV.", "Up to 8 eV, the mean ε₂, smoothed by 0.1 eV, has peaks of 1.9 at 4.1 eV, 3.8 at 5.4 eV and 1.3 at 6.7 eV.", "The mean index rises by 0.0530 from 656 to 486 nm, for an Abbe number of 16.1, which doesn't count, since the crystal absorbs at or near those wavelengths.", "Sunlight (AM1.5G) offers 39.0 mA/cm² above the band gap of 1.22 eV, of which a film 500 nm thick on a mirror, with no reflection at its front, absorbs 3.0 by direct transitions. With only the radiative loss of a perfect absorber with that gap, a film's efficiency would be 2.3%. That is as uncertain as the absorption near the edge.", "The shift exceeds the gap that it corrects, so the strength of the absorption near the edge is uncertain. Where that absorption is strong, the index is uncertain too, even at long wavelengths. In a magnet one shift for all transitions is crude, and those within an ion's own shell, which colour many such crystals, are missing. If p, d or f levels of Sb form a band edge, spin–orbit coupling mixes them, which can brighten a weak or forbidden transition, though not one that parity forbids.", "The remaining notes are on the crystal's structure and ground state.", "The magnetic order is undecided, since the lowest states are too close to rank with confidence.", "The gap depends on the order: in r²SCAN and on the same k-points, another state, with a net moment of 1.0 μB per formula unit, has a gap that is 0.17 eV narrower.", "In r²SCAN, a gap as narrow as this crystal's is often half the real one, or less.", "By the formula's charges, its Sb has a partly filled s shell, so in the real crystal those ions may split into two valences, and have no moments. In our tests the lowest forms of BaBiO₃, SrBiO₃ and BiO₂ had two Bi sites and no moments."]}, "run_times": {"this_property": ["HSE06 single point with band energies (24 atoms, 36 k-points, bands at 3 k-points, spin-polarised): 54 s on 16 vCPUs (AMD EPYC).", "r²SCAN single point with independent-particle optics (24 atoms, 144 k-points, 166 bands, k·p interpolation between the k-points, spin-polarised): 52 s on 16 vCPUs (AMD EPYC).", "r²SCAN single point with independent-particle optics (24 atoms, 144 k-points, 1 k-point for the optics, 41 empty bands, spin-polarised): 14 s on 16 vCPUs (AMD EPYC).", "Together these used 32 vCPU-minutes."]}}